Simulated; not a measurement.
{"formula": "CuSCN", "space_group": "P6_3mc", "property": "point defect", "of": {"defect": "interstitial S"}, "method": {"name": "r²SCAN supercell at one k-point, searched from several starting structures in PBEsol, corrected for its size, and set against HSE06's band edges", "program": "VASP 6.6.1, with our DFT code for the band edges and the permittivity, and pydefect 0.10.1 for the correction", "known_error": "This sort of defect wasn't checked systematically, but donors' levels deeper than 0.1 eV were 0.4 eV from measured ones on average, and anion vacancies' 0.6 eV; formation energies were 0.5 eV off for Schottky and Frenkel pairs, nearly all in halides, and a like calculation of neutral oxygen vacancies was 0.8 eV off."}, "notes": ["Charges from +2 to −2 were calculated, in a supercell of 56 atoms whose images lie 10.0 Å apart. There, at one mean-value k-point, away from Γ, VASP relaxed 26 defect structures with PBEsol, and then, with r²SCAN, the best at each charge that the defect held. A relaxation stops, often at its first step in the second functional, once it is predicted to gain under 4 meV more in the first or 8 meV in the second, and that gain is counted. One that runs out of steps may have up to 50 meV left. The size correction (after Kumagai and Oba) uses a static permittivity of 4.8 to 6.4 by axis.", "The remaining notes are on the crystal's structure and ground state.", "r²SCAN puts Cu's and Ag's filled d levels too high, so such a compound's gap is typically 0.6 to 1.1 eV too narrow, and can close."], "caution": "Some of these results are doubtful; see the notes after them.", "structure": {"cell": {"a": 3.789, "c": 10.915}, "sites": [["Cu", "2b", "1/3", "2/3", 0], ["C", "2b", "1/3", "2/3", 0.2793], ["N", "2b", "1/3", "2/3", 0.1726], ["S", "2b", "1/3", "2/3", 0.4315]], "relaxed_in": "r²SCAN", "starting_structure": "a calculated one from the Materials Project"}, "values": {"host_band_gap_eV": 3.2, "stable_charges": [0, -1, -2], "transition_levels": [{"charges": "0/-1", "above_valence_band_eV": 1.61, "below_conduction_band_eV": 1.59}, {"charges": "-1/-2", "above_valence_band_eV": 2.43, "below_conduction_band_eV": 0.77}], "formation_energy_with_fermi_level_at_valence_band_top_eV": {"+1": 1.97, "0": 1.42, "-1": 3.02, "-2": 5.46}, "formation_energy_with_fermi_level_in_mid_gap_eV": 1.42, "growth_for_these_energies": {"chemical_potentials_from_elements_at_0_K_eV": {"S": 0.0}, "in_equilibrium_with": ["the phases into which the crystal would decompose, in its place", "elemental S"]}, "opposite_growth": {"chemical_potentials_from_elements_at_0_K_eV": {"S": -0.42}, "in_equilibrium_with": ["the phases into which the crystal would decompose, in its place", "solid CuS from our own calculations", "solid Cu₃S₂ (structure by analogy)"], "adds_to_formation_energy_eV": 0.42}, "unpaired_electrons": {"0": 0, "-1": 1, "-2": 0}, "capture_of_a_carrier": {"charge_before": -1, "captures": "hole", "zero_phonon_line_eV": 1.61, "relaxation_energy_eV": 0.76, "mean_phonon_energy_meV": 28, "huang_rhys_factor": 27.3, "classical_barrier_to_nonradiative_capture_eV": 0.24, "emission_peak_if_radiative_eV": 0.85, "emission_width_at_300_K_eV": 0.49}}, "ground_state": {"method": "r²SCAN", "program": "our DFT code", "energy_above_hull_meV_per_atom": 286, "magnetic_order": "none"}, "notes_on_the_results": {"notes": ["Aligned by the mean electrostatic potential, HSE06's valence-band top lies 0.64 eV below r²SCAN's, and its conduction-band bottom 0.36 eV above r²SCAN's, whose gap is 2.20 eV with the supercell's settings. Unless it is said below, a deep level stays put while those edges move, so its depth changes by that edge's shift.", "At a charge of −2, it has 3 Cu at 2.26 Å, and 3 N atoms have moved 0.8 to 0.9 Å away from it. At a charge of −1, with one unpaired electron and 42% of the atoms' spin on one S, it has 1 C at 1.60 Å, and one N atom has moved 1.5 Å away from it. At a charge of 0, it has 1 C at 1.64 Å, and one N atom has moved 1.5 Å away from it.", "By these energies the crystal can't form from N₂ at 1000 K and 1 bar (−1.03 eV for N), so, of the growths that its competing phases allow, the one that needs the least of that gas is taken, whether or not it is the best. These energies put the crystal 282 meV per atom above its competing phases of other formulas, so it is taken as level with them, which narrows the chemical potentials' range or fixes them.", "At a charge of −1 the defect can capture a hole from the valence-band top, which frees 1.61 eV. The atoms then move, by 3.9 amu^½ Å in mass-weighted distance, and give 0.76 eV to phonons, so the emission peaks at 0.85 eV. Of that relaxation, 0.06 eV is the correction for the cell's size, mostly for the ions' polarisation beyond it. The motion and its forces are only those within the cell. By the forces that set off that motion, the phonons' mean energy is 28 meV, and so the Huang–Rhys factor is 27. That makes the band 0.34 eV wide at half its height in the cold, and 0.49 eV at 300 K. The two states' parabolas cross 0.24 eV up, which is the classical barrier to capture without light. Any error in HSE06's gap passes into these energies. Stiff modes rule the phonons' mean energy, so the Huang–Rhys factor is a lower bound. In our tests in GaN, this method's emission peaks were 0.15 to 0.9 eV too low.", "At a charge of −2 at least one starting structure didn't settle, or rearranged the whole cell, and is left out. Not every starting structure settled in the search for a distortion that traps a hole at a charge of −2, so a lower state at a charge of −1 may have been missed.", "These further numbers aren't settled. At a charge of −1 the search for a trapped hole found one that is bound by 2.31 eV, but without the hole that structure relaxes in PBEsol to 0.19 eV below the counted one at −2.", "With the Fermi level less than 0.47 eV below the conduction-band bottom its energy is below zero, so it would form until it had pushed the Fermi level back. No growth is in equilibrium with so unstable a crystal. Its own atoms' chemical potentials are on average 0.28 eV higher than those that are used, and one element's may be many times that, which would shift the formation energies, but not the levels.", "Each charge's spin was chosen at a k-point that splits degenerate levels, and in PBEsol unless another came close there, so a higher one may be the true one. Only its likeliest places were calculated, so a lower one may have been missed. Only the nearest neighbours are listed, so longer bonds may be left out. HSE06 often makes so wide a gap too narrow, by a few tenths of an eV or, in the widest, by over 2 eV, so levels may lie further from one edge or both than is given, and one just inside the true gap may be missed. The edges' error also passes into the formation energies of charged states, and of those with a shallow or localised carrier."]}, "run_times": {"this_property": ["Our DFT code, r²SCAN single point (8 atoms, 108 k-points): 6 s on 4 vCPUs (Intel Xeon 6975P-C).", "Our DFT code, HSE06 single point with band energies (8 atoms, 108 k-points, bands at 2 k-points): 28 s on 16 vCPUs (AMD EPYC).", "Our DFT code, r²SCAN single point with band energies (8 atoms, 192 k-points, bands at 4 k-points): 6 s on 4 vCPUs (Intel Xeon 6975P-C).", "Our DFT code, r²SCAN DFPT Γ-point phonons, permittivity and Born charges with their ground state (8 atoms, 147 k-points, further k-points of its own for the field's response): 1.9 min on 4 vCPUs (Intel Xeon Platinum 8259CL).", "pydefect, finite-size charge corrections, 28 runs: 2 to 5 s each on 4 vCPUs, summing to 66 s.", "Its runs, timed or not, include those on the perfect crystal, and any on an element, but not those behind its hull of competing phases."]}}